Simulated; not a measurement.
{"formula": "RbAgPuS3", "space_group": "P2_1/m", "property": "magnetic ground state among collinear orders", "method": {"name": "r²SCAN+rVV10", "program": "dft", "known_error": "On compounds of Ce, Yb and the actinides in our tests, it told rightly whether a magnet has a net moment or is an antiferromagnet in 29 of 41, and gave moments to 30 of 43 that have no magnetic order."}, "notes": ["The moments are spins alone, and a site's is that within a sphere whose radius is about 0.4 of its atom's shortest bond.", "A label such as S1 counts that element's sites, in the structure's order.", "The values with spin–orbit coupling rest on a further run, with no atom moved and the spins started along c. All the others leave it out. A small change in an actinide's spin doesn't show that the coupling matters little.", "A partly filled 5f shell has several states in r²SCAN, and a calculation can end in one that is up to 0.1 eV per atom above the lowest, with another gap and another ranking of the magnetic orders.", "The moments on plutonium are the spins alone, without the orbital moment, which opposes the spin and is usually as large or larger. The real moments on plutonium, and their order, may be quite different, or they may vanish. With five 5f electrons plutonium's real moment is about 1 μB at most, and with six it is zero, so a larger spin here doesn't mean a larger real moment.", "r²SCAN puts the filled 5f levels of plutonium too high and the empty ones too low, so the real gap may be much wider than r²SCAN's."], "caution": "Some of these results are doubtful; see the notes after them.", "values": {"magnetic_order": "ferromagnetic", "kind_of_order_is_decided_in_this_method": false, "net_moment_μB_per_formula_unit": 4.0, "magnetisation_T": 0.29, "site_moments_μB": {"Ag": -0.03, "Pu": 4.06, "S1": -0.09, "S2": -0.11, "S3": -0.1}, "with_spin_orbit": {"sizes_of_spin_moments_μB": {"Pu": 3.85}, "net_spin_moment_μB_per_formula_unit": 3.87}, "without_it_on_the_same_k_points": {"sizes_of_spin_moments_μB": {"Pu": 4.06}, "net_spin_moment_μB_per_formula_unit": 4.0}, "list_of_orders": [{"order": "spins opposed in none of the Pu–Pu pairs at 4.09 Å, all at 7.24 Å and none at 7.47 Å", "energy_meV_per_magnetic_atom": -0.1}, {"order": "parallel spins", "energy_meV_per_magnetic_atom": 0}, {"order": "spins opposed in none of the Pu–Pu pairs at 4.09 Å, all at 7.24 Å and all at 7.47 Å", "energy_meV_per_magnetic_atom": 1.3}, {"order": "spins opposed in 1/4 of the Pu–Pu pairs at 4.09 Å, 1/4 at 7.24 Å and 1/4 at 7.47 Å", "energy_meV_per_magnetic_atom": 1.4}, {"order": "spins opposed in all of the Pu–Pu pairs at 4.09 Å, all at 7.24 Å and none at 7.47 Å", "energy_meV_per_magnetic_atom": 24}]}, "structure": {"cell": {"a": 8.609, "b": 4.122, "c": 9.448, "beta": 107.67}, "sites": [["Rb", "2e", 0.2192, 0.25, 0.2598], ["Ag", "2e", 0.0754, 0.25, 0.5991], ["Pu", "2e", 0.6804, 0.25, 0.1523], ["S", "2e", 0.1256, 0.25, 0.8747], ["S", "2e", 0.5326, 0.25, 0.8526], ["S", "2e", 0.7629, 0.25, 0.4458]], "relaxed_in": "r²SCAN+rVV10", "starting_structure": "a calculated one from the Alexandria database"}, "ground_state": {"method": "r²SCAN+rVV10", "program": "dft", "energy_above_hull_meV_per_atom": 42}, "notes_on_the_results": {"notes": ["By their coarse meshes of k-points, the list's energies can be several meV off.", "The crystal lies 42 meV per atom above another structure of this formula, one built by analogy with a form of RbAgUS₃, in space group Cmcm.", "The magnetic order is undecided, since the lowest states are too close to rank with confidence. One of them has opposed spins and no net moment, and the values are for another.", "No state is clearly lower than this one, of those found from ten collinear starts. The list's distances and energies, per Pu, are from rougher runs with fewer k-points, on the structure relaxed from parallel spins. With the two compared states relaxed and with the full k-points, the best other state (spins opposed in 1/4 of the pairs at 4.09 Å, 1/4 at 7.24 Å and 1/4 at 7.47 Å) lies 0.9 meV per Pu lower. That is so slight that parallel spins are shown by convention. The gap depends on the order: in r²SCAN+rVV10 and on the same k-points, another state, with opposed spins and no net moment, has a gap that is 0.09 eV wider. The list leaves out further states, from +1.5 up."]}}